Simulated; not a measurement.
{"material": "amorphous SiO₂/largely crystalline HfO₂ with an oxide layer of 50% Gd and 50% Ta", "family": "dipole layers between amorphous silica and largely crystalline hafnia", "design": {"dopant": "Gd", "codopant": "Ta", "share": 50}, "added_cations_1e14_per_cm2": {"Gd": 3.63, "Ta": 3.63}, "method": "Learned potentials made this structure. NEP89 quenched the two films, and PET-MAD relaxed them, and then, with every mass set to 25 u, melted the middle of the stack at 5000 K, held it at 3200 K for 4.5 ps, cooled it to 1400 K in 9 ps and then to 100 K, and relaxed it. r²SCAN in VASP at 420 eV (PAW, Γ point, dipole correction) then relaxed it for up to 12 steps, towards 0.12 eV/Å. Atoms tagged 0 stayed where the potentials put them, and those tagged 2 moved as one body. A threshold shift is the vacuum step of a blank, which is the same stack with a layer of HfO₂, less this stack's. The learned potential is poor for open 4f shells, so it melted Y in place of Gd, and only the DFT relaxation tells the two apart. There Gd is trivalent, with its 4f electrons held in the core, so their levels are left out of the gap. Our DFT code has no PAW file of Eu, Gd or Yb with 4f in the core, so VASP calculated these cells. The undoped ones are our DFT code's.", "check_against_measurements": "This method missed its check: for six elements, differences between mean shifts were 0.32 V off, where 0.25 was allowed and predicting no change gives 0.44. That supports a large change's direction, and not its size. The other quantities are unchecked. Measured with Gd alone, in other stacks: about −0.35 V from a cap of unknown dose, though +0.11 V without the gate's silicon overlayer (Caraveo-Frescas et al., Applied Physics Letters, 2012).", "limits": "There is no silicon channel, gate metal or fixed charge, and the layer was put at the interface by hand. The potentials have no explicit long-range electrostatics. PET-MAD's energies favour large dipoles more than r²SCAN's do, so it probably exaggerates differences between layers. The slab's free faces can set its gap. The melt's height is fixed by an assumed volume for each oxide, which the added thickness mostly repeats.", "note": "This is one small glass. Its step scatters from glass to glass by 0.6 to 1.2 V, depending on the layer, so only the mean of many is a prediction. A state's shares are of its weight inside VASP's PAW spheres, and another division would give other shares.", "zero_of_the_shifts": "The blank only adds HfO₂ to HfO₂, which should shift nothing, yet its vacuum step lies 0.26 ± 0.05 V from that of the stack with no layer, for an unknown cause. So the zero of these shifts is unsure by about that much, and those from the blank were mostly more negative than the measured ones. This layer's mean shift is negative from the blank and positive from the stack with no layer, so the calculation doesn't show which way it moves a threshold.", "threshold_shift_of_all_cells_V": {"mean": -0.164, "standard_error": 0.07, "cells": 128, "mean_from_the_stack_with_no_layer": 0.1}, "r2SCAN": {"vacuum_step_hafnia_less_silica_eV": -1.293, "slab_gap_eV": 3.758, "highest_filled_state_shares": {"O": 0.92, "Si": 0.0, "Hf": 0.06, "Gd": 0.01, "Ta": 0.01}, "lowest_empty_state_shares": {"O": 0.13, "Si": 0.0, "Hf": 0.11, "Gd": 0.02, "Ta": 0.74}, "threshold_shift_V": -0.124, "largest_force_left_eV_per_angstrom": 0.106, "dopants": {"Gd": {"effective_coordination_number": 6.29, "oxygen_bond_angstrom": 2.325, "share_of_its_oxygens_on_Si": 0.42, "share_of_its_oxygens_on_Hf": 0.5}, "Ta": {"effective_coordination_number": 5.49, "oxygen_bond_angstrom": 1.981, "share_of_its_oxygens_on_Si": 0.35, "share_of_its_oxygens_on_Hf": 0.48}}, "Si_O_Si_bridges": 42, "oxygens_on_one_Si": 12, "O_O_bonds": 0}, "structure_from_the_learned_potentials": {"cell_angstrom": [10.5, 10.5, 30.0], "elements": "O O O O O O Si O O O O O Si Si O O Si O O Si O O Si Si O O O Si O Si Si O O O O O Si O O O Si O O Si Si Si O Si Si Si Si Si O O Si Si O O O O O Si O O Si O O O O O O O Hf O Hf Hf O Hf Hf Hf O Hf O O O O O O O Hf Hf O Hf Hf O O O O Hf O O O Hf O O O O Hf O O O O O Hf O O O Hf Hf Hf O Hf O O O Hf Hf O O O O O O O O O O Hf Hf O O O Hf O O O O O O O Gd Ta O O Ta Gd Gd O Ta Gd O O O Ta O O O O", "tags": "110111010000111101000011111101010110011010100010111110011111100110000001211121212222122121212111212211212112111221112111122221221122122221211122111111111111111111111111", "positions_angstrom": [[9.248, 4.963, 13.922], [1.004, 2.165, 13.973], [5.738, 10.232, 6.545], [2.475, 7.982, 16.105], [3.726, 9.159, 12.475], [4.099, 1.205, 11.205], [6.43, 6.566, 7.773], [9.958, 6.387, 11.756], [1.25, 0.537, 7.658], [0.655, 1.933, 5.538], [3.642, 8.702, 6.983], [6.142, 5.999, 9.295], [3.611, 6.973, 15.47], [5.144, 6.896, 10.299], [10.08, 1.253, 9.279], [3.543, 4.141, 13.229], [0.728, 7.141, 8.174], [2.23, 1.925, 9.679], [9.621, 7.134, 5.627], [8.644, 1.46, 8.512], [10.139, 5.967, 7.932], [3.02, 0.403, 5.865], [3.393, 5.634, 12.623], [8.929, 0.542, 15.245], [1.562, 0.283, 12.477], [0.03, 7.266, 15.221], [1.268, 8.273, 12.057], [8.89, 5.373, 12.387], [0.461, 9.756, 5.432], [5.346, 8.956, 12.424], [0.999, 1.764, 8.695], [4.561, 6.004, 11.528], [2.16, 6.698, 7.522], [0.951, 7.211, 9.76], [9.834, 1.727, 11.855], [4.944, 6.432, 7.059], [1.363, 0.512, 6.042], [7.946, 2.258, 9.777], [7.658, 6.879, 15.111], [7.773, 0.113, 8.286], [3.357, 0.727, 9.873], [8.379, 9.39, 6.116], [5.778, 5.264, 14.281], [7.14, 9.61, 7.173], [4.124, 10.233, 6.922], [3.674, 7.267, 7.694], [5.737, 3.342, 16.434], [10.28, 2.947, 6.522], [0.92, 6.87, 11.327], [6.493, 1.296, 13.47], [2.294, 9.464, 11.778], [8.482, 2.503, 11.307], [7.483, 6.164, 12.484], [0.056, 8.493, 7.579], [9.87, 8.713, 6.126], [0.229, 1.096, 13.035], [6.052, 10.355, 12.858], [1.997, 5.759, 11.797], [3.834, 5.511, 16.137], [8.785, 4.08, 11.44], [3.02, 2.902, 15.517], [9.252, 5.818, 6.575], [8.962, 2.128, 7.06], [5.728, 8.284, 10.975], [6.681, 6.532, 13.846], [9.746, 4.379, 5.931], [3.961, 7.389, 9.289], [6.796, 8.162, 7.836], [7.65, 5.815, 6.981], [4.055, 0.388, 8.416], [0.745, 3.134, 7.838], [2.512, 9.847, 10.229], [5.205, 6.682, 23.037], [6.802, 4.468, 18.861], [5.274, 0.382, 19.118], [8.524, 5.705, 18.861], [5.204, 2.798, 24.511], [7.055, 8.299, 20.416], [3.454, 4.094, 24.141], [1.058, 2.756, 16.04], [1.705, 2.799, 24.513], [6.956, 9.346, 24.138], [10.455, 0.316, 22.752], [6.954, 2.845, 22.556], [8.981, 7.179, 17.376], [5.207, 8.051, 24.509], [5.204, 10.491, 24.563], [3.615, 1.644, 18.984], [3.452, 2.844, 22.556], [1.775, 5.77, 19.32], [3.454, 9.345, 24.138], [8.787, 9.503, 20.759], [6.952, 4.095, 24.141], [10.303, 3.265, 20.312], [5.263, 9.443, 20.546], [8.595, 4.293, 20.632], [3.454, 0.317, 22.749], [7.181, 9.664, 18.822], [8.702, 6.681, 23.039], [10.458, 8.095, 22.552], [3.46, 9.718, 18.72], [8.637, 1.706, 20.978], [10.455, 9.342, 24.14], [1.734, 6.991, 20.957], [3.456, 5.567, 22.752], [1.81, 9.6, 20.556], [5.257, 1.676, 20.898], [1.704, 6.681, 23.036], [10.493, 10.161, 18.897], [0.71, 7.527, 18.761], [6.877, 1.712, 18.878], [8.705, 8.05, 24.51], [8.704, 10.492, 24.568], [6.892, 3.112, 20.482], [1.568, 1.703, 20.631], [10.441, 4.929, 18.987], [10.455, 2.842, 22.559], [8.681, 0.518, 19.362], [0.091, 8.5, 20.431], [3.39, 3.091, 20.426], [8.793, 9.819, 16.296], [5.206, 1.432, 23.038], [3.456, 8.094, 22.554], [1.704, 5.24, 24.564], [5.204, 5.241, 24.565], [5.113, 5.659, 19.316], [1.704, 1.431, 23.04], [8.706, 2.8, 24.513], [5.325, 10.33, 17.088], [5.272, 6.925, 20.918], [8.701, 5.241, 24.567], [6.953, 5.567, 22.751], [1.663, 4.242, 20.701], [6.958, 8.095, 22.553], [1.704, 8.049, 24.507], [6.957, 0.319, 22.75], [1.705, 10.49, 24.566], [3.483, 8.389, 20.422], [10.453, 4.095, 24.142], [9.377, 2.336, 18.71], [3.526, 6.998, 18.986], [8.74, 7.0, 20.575], [8.706, 1.432, 23.042], [10.452, 5.567, 22.753], [7.332, 2.075, 12.346], [1.853, 10.351, 16.99], [7.427, 1.052, 14.819], [0.468, 4.6, 16.045], [6.668, 7.056, 18.73], [9.812, 0.112, 13.951], [3.257, 1.813, 13.209], [3.642, 9.678, 16.395], [5.143, 4.222, 20.762], [3.358, 6.703, 13.88], [4.606, 3.969, 15.176], [7.052, 8.368, 16.827], [0.302, 8.602, 16.878], [5.862, 7.892, 13.527], [9.488, 5.835, 15.616], [7.734, 2.83, 17.082], [4.844, 7.998, 15.966], [8.489, 4.776, 16.964], [5.286, 2.253, 13.959], [1.899, 0.583, 18.924], [3.547, 0.083, 14.857], [9.577, 1.858, 15.953], [3.422, 4.514, 18.915], [1.323, 2.143, 17.959]]}, "structure_after_r2SCAN": {"cell_angstrom": [10.5, 10.5, 30.0], "elements": "O O O O O O Si O O O O O Si Si O O Si O O Si O O Si Si O O O Si O Si Si O O O O O Si O O O Si O O Si Si Si O Si Si Si Si Si O O Si Si O O O O O Si O O Si O O O O O O O Hf O Hf Hf O Hf Hf Hf O Hf O O O O O O O Hf Hf O Hf Hf O O O O Hf O O O Hf O O O O Hf O O O O O Hf O O O Hf Hf Hf O Hf O O O Hf Hf O O O O O O O O O O Hf Hf O O O Hf O O O O O O O Gd Ta O O Ta Gd Gd O Ta Gd O O O Ta O O O O", "tags": "110111010000111101000011111101010110011010100010111110011111100110000001211121212222122121212111212211212112111221112111122221221122122221211122111111111111111111111111", "positions_angstrom": [[9.198, 4.862, 13.798], [0.994, 2.089, 13.889], [5.738, 10.232, 6.545], [2.44, 7.983, 15.951], [3.737, 9.13, 12.401], [4.14, 1.15, 11.157], [6.43, 6.566, 7.773], [9.922, 6.4, 11.721], [1.25, 0.537, 7.658], [0.655, 1.933, 5.538], [3.642, 8.702, 6.983], [6.142, 5.999, 9.295], [3.556, 6.934, 15.353], [5.149, 6.89, 10.282], [10.078, 1.25, 9.271], [3.505, 4.102, 13.14], [0.728, 7.141, 8.174], [2.22, 1.896, 9.697], [9.621, 7.134, 5.627], [8.644, 1.46, 8.512], [10.139, 5.967, 7.932], [3.02, 0.403, 5.865], [3.349, 5.591, 12.534], [8.935, 0.482, 15.099], [1.535, 0.234, 12.359], [0.044, 7.201, 14.989], [1.296, 8.214, 12.047], [8.859, 5.343, 12.283], [0.461, 9.756, 5.432], [5.356, 8.95, 12.366], [0.999, 1.764, 8.695], [4.543, 5.998, 11.492], [2.16, 6.698, 7.522], [0.935, 7.23, 9.75], [9.815, 1.722, 11.791], [4.944, 6.432, 7.059], [1.363, 0.512, 6.042], [7.917, 2.269, 9.728], [7.676, 6.798, 14.956], [7.773, 0.113, 8.286], [3.354, 0.694, 9.852], [8.379, 9.39, 6.116], [5.719, 5.249, 14.203], [7.14, 9.61, 7.173], [4.124, 10.233, 6.922], [3.674, 7.267, 7.694], [5.64, 3.341, 16.384], [10.28, 2.947, 6.522], [0.896, 6.841, 11.298], [6.482, 1.306, 13.385], [2.296, 9.409, 11.715], [8.478, 2.509, 11.241], [7.426, 6.089, 12.362], [0.056, 8.493, 7.579], [9.87, 8.713, 6.126], [0.217, 1.041, 12.931], [6.058, 10.352, 12.802], [1.956, 5.69, 11.701], [3.722, 5.473, 16.028], [8.814, 4.078, 11.302], [2.985, 2.833, 15.428], [9.252, 5.818, 6.575], [8.962, 2.128, 7.06], [5.762, 8.276, 10.928], [6.649, 6.477, 13.73], [9.746, 4.379, 5.931], [3.961, 7.389, 9.289], [6.796, 8.162, 7.836], [7.65, 5.815, 6.981], [4.055, 0.388, 8.416], [0.745, 3.134, 7.838], [2.52, 9.801, 10.172], [5.239, 6.618, 22.764], [6.828, 4.376, 18.659], [5.292, 0.303, 18.911], [8.547, 5.596, 18.668], [5.238, 2.734, 24.237], [7.076, 8.208, 20.174], [3.489, 4.03, 23.867], [1.045, 2.687, 15.95], [1.739, 2.735, 24.24], [6.99, 9.281, 23.865], [10.489, 0.251, 22.479], [6.989, 2.78, 22.283], [9.035, 7.086, 17.171], [5.242, 7.986, 24.235], [5.239, 10.426, 24.289], [3.635, 1.551, 18.776], [3.487, 2.779, 22.282], [1.804, 5.695, 19.074], [3.489, 9.28, 23.865], [8.806, 9.409, 20.498], [6.987, 4.03, 23.867], [10.363, 3.17, 20.007], [5.273, 9.34, 20.294], [8.652, 4.188, 20.362], [3.489, 0.252, 22.475], [7.182, 9.575, 18.613], [8.737, 6.616, 22.765], [10.492, 8.031, 22.279], [3.464, 9.636, 18.476], [8.669, 1.609, 20.718], [10.489, 9.278, 23.866], [1.768, 6.921, 20.699], [3.49, 5.503, 22.478], [1.844, 9.53, 20.324], [5.301, 1.587, 20.647], [1.739, 6.616, 22.763], [10.517, 10.1, 18.692], [0.744, 7.466, 18.536], [6.881, 1.606, 18.647], [8.74, 7.985, 24.236], [8.739, 10.427, 24.294], [6.938, 3.019, 20.229], [1.607, 1.628, 20.456], [10.476, 4.86, 18.75], [10.49, 2.778, 22.285], [8.683, 0.428, 19.113], [0.113, 8.435, 20.192], [3.418, 3.03, 20.178], [8.772, 9.774, 16.154], [5.24, 1.367, 22.764], [3.49, 8.03, 22.28], [1.739, 5.176, 24.29], [5.239, 5.176, 24.292], [5.142, 5.557, 19.085], [1.739, 1.366, 22.767], [8.74, 2.736, 24.24], [5.356, 10.283, 16.879], [5.298, 6.837, 20.665], [8.735, 5.176, 24.293], [6.988, 5.502, 22.477], [1.698, 4.168, 20.437], [6.993, 8.031, 22.279], [1.739, 7.985, 24.234], [6.992, 0.254, 22.477], [1.74, 10.426, 24.292], [3.502, 8.298, 20.174], [10.488, 4.03, 23.869], [9.33, 2.255, 18.459], [3.56, 6.912, 18.754], [8.76, 6.914, 20.352], [8.741, 1.368, 22.768], [10.487, 5.503, 22.479], [7.321, 2.102, 12.28], [1.863, 10.429, 16.785], [7.445, 1.072, 14.721], [0.485, 4.532, 15.892], [6.708, 6.948, 18.508], [9.79, 0.019, 13.803], [3.234, 1.777, 13.112], [3.65, 9.652, 16.228], [5.17, 4.125, 20.513], [3.306, 6.674, 13.769], [4.538, 3.936, 15.086], [7.034, 8.29, 16.626], [0.299, 8.567, 16.658], [5.872, 7.877, 13.463], [9.507, 5.779, 15.468], [7.694, 2.742, 16.836], [4.806, 7.927, 15.844], [8.486, 4.697, 16.791], [5.284, 2.258, 13.892], [1.912, 0.511, 18.751], [3.572, 0.054, 14.679], [9.636, 1.764, 15.8], [3.453, 4.435, 18.684], [1.284, 2.173, 17.917]]}, "run_times": ["melt and quench of 2 cells with the learned potential PET-MAD, 64 runs (168 atoms): 2,312 to 5,656 s each on 4 vCPUs (AMD EPYC, Intel Xeon).", "r²SCAN relaxation in VASP, 128 runs (168 atoms): 1,260 to 5,704 s each on 16 vCPUs (AMD EPYC, Intel Xeon).", "HSE06 single point in VASP, 4 runs (168 atoms): 2,047 to 4,325 s each on 16 vCPUs (AMD EPYC)."]}